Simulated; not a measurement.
{"formula": "Eu2O2Cl", "space_group": "P-3m1", "property": "band gap", "method": {"name": "HSE06, without phonons or spin–orbit coupling", "program": "dft", "known_error": "In our tests HSE06 and r²SCAN disagreed on which magnets are half-metals, as on Co₂MnSi and Co₂FeSi, and we have no test of one spin's gap against measurement."}, "notes": ["HSE06 exaggerates a metal's splitting of the spins, and can make a half-metal of one that really has no such gap, or no moments.", "The calculation keeps the crystal's symmetry, so it could miss a gap that needs orbitals or charges to order, or atoms to pair.", "The remaining notes are on the crystal's structure and ground state.", "r²SCAN can make the volume of a compound of divalent Eu 5% too small. It also binds trivalent Eu too weakly, by about 0.6 eV for each Eu atom beyond its usual error, in our test against measurement.", "r²SCAN can choose the wrong magnetic order in a metal."], "caution": "The crystal's structure or ground state is in some doubt; see the notes after the results.", "values": {"band_gap_eV": 0.0, "gap_of_one_spin_eV": 5.58}, "structure": {"cell": {"a": 3.944, "c": 7.077}, "sites": [["Eu", "2d", "1/3", "2/3", 0.3009], ["O", "2d", "1/3", "2/3", 0.6326], ["Cl", "1a", 0, 0, 0]], "relaxed_in": "r²SCAN", "starting_structure": "a guess, made by putting other elements into another crystal's structure, and relaxing or resizing it with learned potentials"}, "ground_state": {"method": "r²SCAN", "program": "dft", "energy_above_hull_meV_per_atom": 0, "band_gap_eV": 0.0, "magnetic_order": "ferromagnetic"}, "notes_on_the_results": {"notes": ["It is a half-metal in HSE06: the minority spin has a gap of 5.58 eV, with the Fermi level about 3.3 eV above the gap's lower edge.", "In r²SCAN it is a half-metal too.", "The remaining notes are on the crystal's structure and ground state.", "Its Eu has a moment of about 6 μB, which marks it as trivalent, or nearly so. The real trivalent ion has no moment in its ground state, since its orbital moment, which is left out here, cancels its spin. r²SCAN also puts its one empty majority-spin 4f level at or just above the Fermi level, which closes any real gap or makes it far too narrow.", "r²SCAN puts europium's filled 4f states too high, which often closes a gap, and then makes its magnetic order unreliable. In that functional the crystal's electrons nearly fill whole bands, so the real one may well be a semiconductor."]}, "run_times": {"this_property": ["HSE06 single point with band energies, 2 runs (5 atoms, 196 k-points, bands at 6 k-points, spin-polarised): 2.2 to 3.5 min each on 16 vCPUs (Intel Xeon).", "PBEsol+U single point, 2 runs (5 atoms, 36 k-points, spin-polarised): 5 to 7 s each on 4 vCPUs (Intel Xeon).", "PBEsol+U search for the lowest filling of the orbitals (5 atoms, 36 k-points, spin-polarised, light settings): 41 s on 4 vCPUs (Intel Xeon).", "Together these used 94 vCPU-minutes."]}}